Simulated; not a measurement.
{"material": "amorphous Al₅₀Ba₂₄Hf₁₈La₈ oxynitride with 22% N", "nominal_atomic_percent": {"Al": 21.51, "Ba": 10.33, "Hf": 7.74, "La": 3.44, "N": 12.53, "O": 44.44}, "how_its_cells_were_made": "The learned potential PET-MAD-S 1.6 cooled 6 melts of about 99 atoms (starting temperature 3500 to 4500 K) at 76 to 99 K/ps, with its pressure corrected to DFT's, to 45% of their starting temperature, and then to 300 K in a few ps. VASP, in r²SCAN+rVV10 without spin, then relaxed each glass's atoms and volume at 0 K. Springs kept the hot anions from pairing. So fast a quench leaves more disorder than a real glass has, and the composition may really crystallise or unmix.", "cell": "Number 1 of 6. One cell's values scatter about the glass's.", "atoms_in_the_cell": {"Al": 21, "Ba": 10, "Hf": 8, "La": 3, "N": 12, "O": 44}, "structure": {"method": "A learned potential's quench, last relaxed in r²SCAN+rVV10 by our DFT code.", "cubic_cell_side_angstrom": 11.361, "positions_angstrom": {"Al": [[9.61, 1.86, 6.28], [2.19, 5.88, 6.56], [0.81, 10.86, 0.82], [4.57, 7.73, 10.01], [3.79, 5.69, 3.62], [8.78, 0.02, 8.82], [6.8, 6.41, 8.06], [0.37, 5.22, 1.66], [7.67, 0.53, 4.16], [5.58, 10.59, 9.01], [8.85, 11.11, 1.47], [7.43, 3.77, 6.69], [0.21, 10.24, 9.79], [6.9, 0.46, 6.99], [10.87, 8.0, 0.89], [6.79, 6.3, 4.93], [8.94, 5.91, 0.76], [1.67, 7.75, 8.76], [7.01, 1.36, 10.82], [1.64, 1.91, 9.64], [2.45, 11.23, 3.14]], "Ba": [[9.76, 5.06, 8.8], [10.0, 5.03, 4.62], [1.5, 11.04, 6.54], [4.5, 8.79, 6.16], [8.81, 9.06, 6.32], [4.68, 1.39, 5.01], [1.23, 8.19, 4.02], [4.66, 2.79, 8.37], [5.32, 10.75, 1.66], [10.32, 2.41, 0.09]], "Hf": [[2.59, 8.07, 0.84], [10.58, 0.02, 3.73], [5.59, 6.97, 1.73], [1.26, 3.17, 7.05], [1.83, 5.06, 9.81], [6.54, 4.7, 10.45], [2.0, 2.68, 3.62], [8.2, 8.58, 2.74]], "La": [[8.01, 8.43, 10.16], [7.12, 3.49, 2.09], [3.92, 3.15, 0.94]], "N": [[6.9, 4.58, 8.24], [3.33, 1.4, 2.51], [1.03, 0.85, 3.89], [2.18, 9.92, 1.77], [0.92, 0.46, 10.52], [8.35, 4.47, 11.22], [6.11, 6.79, 9.78], [10.64, 0.1, 1.62], [8.48, 10.59, 3.22], [5.87, 2.76, 10.92], [5.62, 5.01, 1.06], [2.78, 7.11, 10.2]], "O": [[2.31, 1.65, 8.04], [3.6, 4.03, 3.18], [0.59, 6.33, 8.93], [8.18, 7.31, 4.4], [2.92, 6.22, 5.0], [5.98, 11.28, 10.55], [9.23, 1.43, 4.59], [2.71, 4.72, 7.86], [6.69, 2.18, 6.58], [4.68, 9.13, 8.94], [6.16, 8.65, 2.79], [9.19, 3.49, 6.68], [0.64, 5.0, 6.26], [7.93, 1.22, 1.0], [8.41, 7.24, 8.16], [11.31, 1.79, 6.51], [2.53, 2.8, 5.54], [7.3, 10.4, 8.38], [0.53, 3.32, 9.07], [1.11, 9.38, 8.62], [5.2, 0.26, 7.64], [9.82, 7.11, 11.16], [0.86, 4.58, 0.14], [5.51, 6.17, 3.72], [4.63, 8.31, 0.4], [6.56, 1.64, 3.37], [8.81, 0.55, 7.14], [8.21, 9.64, 0.76], [3.45, 6.91, 2.29], [9.99, 5.24, 2.0], [9.88, 10.18, 9.31], [8.41, 1.39, 9.76], [6.24, 6.99, 6.46], [7.36, 4.65, 5.12], [0.89, 6.96, 1.46], [2.32, 7.54, 7.13], [7.66, 6.96, 1.41], [0.37, 9.24, 11.31], [6.83, 11.01, 5.45], [3.17, 10.36, 4.53], [10.95, 9.89, 5.02], [0.78, 4.15, 2.98], [2.8, 3.14, 10.28], [10.22, 8.3, 2.46]]}}, "density": {"method": "The volume that VASP's r²SCAN+rVV10 gave after the learned potential's quench.", "known_error": "It was 4% from the measured density (root mean square) in 45 oxide glasses and dense films.", "g_per_cm3": 5.27}, "thermal_conductivity": {"method": "Calculated by the harmonic theory of Allen and Feldman, in r²SCAN+rVV10 without spin, by our plane-wave PAW DFT code. That relaxed the cell's atoms again at its volume, to 0.003 eV/Å, and found its force constants by perturbation theory, at 500 eV and Γ. They were interpolated to 4×4×4 wavevectors, with the long-ranged forces of the Born charges. A mode's diffusivity sums its couplings to the others by the heat flux, and we gave that sum's delta function a Gaussian's standard deviation of 1.2 meV, which is four spacings of the lower half of the modes. The modes have Bose–Einstein statistics, and the structure is frozen at every temperature. Anharmonicity, the long free paths of sound waves, any electrons' heat and a film's interfaces are left out.", "known_error": "It usually reads low, and it failed its check on films. For about 55 bulk oxide glasses at room temperature, it gave a median 0.8 of the measured value, and 0.65 to 1.1 for eight in ten. About a quarter of those were measured as diffusivities, which we multiplied by our own heat capacities. For 19 oxide and nitride films the median was 0.8 too, but that range was 0.5 to 1.6, and it predicted the changes between one laboratory's films no better than assuming none. In–Zn and In–Ga–Zn oxides read 0.45 to 0.75, and no oxide of Hf or Zr could be checked. Other temperatures are nearly unchecked, and the cold values can be much lower still, as Si₃N₄'s was at 100 K.", "at_300_k_w_per_m_k": 0.623, "along_x_y_and_z_at_300_k_w_per_m_k": [0.575, 0.619, 0.674], "by_temperature_w_per_m_k": {"100 K": 0.316, "150 K": 0.43, "200 K": 0.515, "250 K": 0.577, "300 K": 0.623, "400 K": 0.682, "500 K": 0.716, "600 K": 0.737}}, "dielectric_response": {"method": "Perturbation theory in r²SCAN+rVV10 by our DFT code, on a shifted 2×2×2 mesh, with the ions' part from the harmonic modes at Γ. One soft mode can dominate that part in a cell.", "known_error": "These weren't themselves checked against measurements. In 356 oxide cells both constants were a median 2% above those of a method in VASP, whose static constant erred by about 25% against measured oxides. That one was 1.6 to 1.8 times too high for five of nine films with much La or Zr, and only 0.4 to 0.6 of the four highest measured constants, those of Nb₂O₅, SrTa₂O₆, LaLuO₃ and a bismuth borate.", "electronic_dielectric_constant": 3.68, "static_dielectric_constant": 14.6, "mean_born_charges_e": {"Al": 2.58, "Ba": 2.71, "Hf": 4.3, "La": 3.75, "N": -2.65, "O": -2.16}}, "run_times": ["r²SCAN+rVV10 relaxation, perturbation theory with a field and Allen–Feldman sums in our DFT code (98 atoms): 796 s on 16 vCPUs (AMD EPYC)."]}